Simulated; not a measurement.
{"material": "amorphous SiO₂/largely crystalline HfO₂ with an oxide layer of 75% Ca and 25% Sn", "family": "dipole layers between amorphous silica and largely crystalline hafnia", "design": {"dopant": "Sn", "codopant": "Ca", "share": 75}, "added_cations_1e14_per_cm2": {"Ca": 5.44, "Sn": 1.81}, "method": "Learned potentials made this structure. NEP89 quenched the two films, and PET-MAD relaxed them, and then, with every mass set to 25 u, melted the middle of the stack at 5000 K, held it at 3200 K for 4.5 ps, cooled it to 1400 K in 9 ps and then to 100 K, and relaxed it. r²SCAN at 500 eV (PAW, Γ point, dipole correction) then relaxed it for up to 12 steps, towards 0.12 eV/Å. Atoms tagged 0 stayed where the potentials put them, and those tagged 2 moved as one body. The undoped stacks' and crystalline oxides' values were calculated beforehand in the DFT code, with the same PAW files. A threshold shift is the vacuum step of a blank, which is the same stack with a layer of HfO₂, less this stack's.", "check_against_measurements": "This method missed its check: for six elements, differences between mean shifts were 0.32 V off, where 0.25 was allowed and predicting no change gives 0.44. That supports a large change's direction, and not its size. The other quantities are unchecked. No measured shift was compared for Ca. No measured shift was compared for Sn.", "limits": "There is no silicon channel, gate metal or fixed charge, and the layer was put at the interface by hand. The potentials have no explicit long-range electrostatics. PET-MAD's energies favour large dipoles more than r²SCAN's do, so it probably exaggerates differences between layers. The slab's free faces can set its gap. The melt's height is fixed by an assumed volume for each oxide, which the added thickness mostly repeats.", "note": "This is one small glass. Its step scatters from glass to glass by 0.6 to 1.2 V, depending on the layer, so only the mean of many is a prediction. A state's shares are as the DFT code divides it among the atoms, and another division would give other shares.", "zero_of_the_shifts": "The blank only adds HfO₂ to HfO₂, which should shift nothing, yet its vacuum step lies 0.26 ± 0.05 V from that of the stack with no layer, for an unknown cause. So the zero of these shifts is unsure by about that much, and those from the blank were mostly more negative than the measured ones.", "threshold_shift_of_all_cells_V": {"mean": -0.666, "standard_error": 0.08, "cells": 123, "mean_from_the_stack_with_no_layer": -0.394}, "r2SCAN": {"vacuum_step_hafnia_less_silica_eV": -1.071, "slab_gap_eV": 3.241, "highest_filled_state_shares": {"Si": 0.02, "O": 0.93, "Hf": 0.0, "Ca": 0.05, "Sn": 0.0}, "lowest_empty_state_shares": {"Si": 0.03, "O": 0.56, "Hf": 0.04, "Ca": 0.03, "Sn": 0.35}, "threshold_shift_V": -0.842, "largest_force_left_eV_per_angstrom": 0.099, "dopants": {"Ca": {"effective_coordination_number": 4.76, "oxygen_bond_angstrom": 2.321, "share_of_its_oxygens_on_Si": 0.36, "share_of_its_oxygens_on_Hf": 0.59}, "Sn": {"effective_coordination_number": 4.83, "oxygen_bond_angstrom": 2.028, "share_of_its_oxygens_on_Si": 0.2, "share_of_its_oxygens_on_Hf": 0.7}}, "Si_O_Si_bridges": 44, "oxygens_on_one_Si": 8, "O_O_bonds": 0}, "structure_from_the_learned_potentials": {"cell_angstrom": [10.5, 10.5, 29.0], "elements": "Si Si O O O O Si Si O Si Si Si O O Si O O O O O Si Si Si O Si Si O O Si Si O Si O O O O O Si Si O O O O O O O O O O O Si O Si O O O Si O O O Si O O O O O O O O Si Si O O O O O O O O Hf Hf O Hf Hf O O Hf O O Hf Hf O O O Hf O O O O O O O Hf O O Hf Hf Hf Hf O O Hf Hf O O O Hf Hf O O O O O O Hf O O Hf Hf O O O O Hf O O Hf O O O Hf O Hf O O Ca O Sn O O Sn O Ca Ca O O Ca Ca O Ca O O", "tags": "010100010111011111010101011000001110111100011011101101011010000110011010122222112222222112211212121211111112222112212221112122121212211111221111111111111111111111", "positions_angstrom": [[0.085, 1.847, 6.381], [1.028, 8.162, 9.429], [5.733, 1.923, 9.044], [1.626, 2.488, 11.495], [9.48, 2.924, 5.75], [9.494, 8.159, 6.321], [8.336, 3.964, 6.377], [1.556, 8.417, 12.3], [6.788, 7.422, 6.092], [3.164, 3.028, 11.548], [6.862, 2.022, 10.194], [3.545, 9.383, 14.46], [6.843, 3.628, 5.802], [1.909, 6.829, 12.241], [6.744, 10.255, 12.385], [3.085, 4.481, 12.341], [6.641, 0.758, 11.147], [0.136, 8.584, 13.091], [8.656, 5.58, 6.273], [4.738, 8.332, 14.689], [0.212, 9.227, 6.672], [0.163, 3.212, 11.577], [4.4, 2.756, 8.649], [9.637, 2.337, 12.493], [8.275, 7.118, 6.753], [8.644, 7.011, 9.846], [1.445, 8.957, 10.776], [4.267, 8.167, 5.31], [3.259, 9.254, 6.06], [3.869, 7.798, 8.428], [1.657, 8.867, 5.949], [5.261, 3.991, 6.064], [5.242, 2.96, 14.562], [8.3, 5.544, 10.406], [8.71, 8.343, 14.858], [4.216, 2.88, 5.438], [2.775, 9.162, 13.022], [4.84, 1.632, 13.802], [6.037, 7.746, 10.923], [3.667, 3.247, 10.012], [1.594, 2.156, 5.832], [10.28, 0.24, 6.185], [2.362, 7.375, 8.856], [4.913, 7.922, 9.727], [2.437, 9.244, 15.63], [8.092, 7.309, 8.374], [8.31, 1.69, 9.537], [4.123, 2.012, 12.353], [6.74, 3.507, 10.877], [3.715, 9.208, 7.631], [7.201, 4.971, 11.49], [7.637, 8.02, 10.632], [5.203, 6.975, 5.989], [5.981, 6.178, 11.476], [8.313, 3.641, 7.958], [5.837, 8.92, 12.049], [9.396, 9.378, 13.847], [0.012, 2.103, 7.983], [10.257, 7.223, 9.863], [4.516, 6.73, 7.429], [3.172, 1.799, 6.109], [5.078, 5.465, 5.364], [3.427, 1.845, 7.72], [0.404, 4.658, 12.308], [10.083, 3.46, 10.095], [3.462, 0.288, 5.553], [4.916, 3.97, 7.676], [10.084, 0.16, 14.62], [6.131, 0.613, 13.615], [9.313, 2.744, 8.851], [1.772, 5.337, 12.858], [0.502, 9.185, 8.291], [2.782, 0.609, 18.094], [4.283, 4.249, 21.877], [1.806, 2.494, 23.635], [4.615, 5.999, 23.689], [9.865, 2.492, 23.689], [1.806, 5.996, 23.636], [3.188, 2.677, 16.446], [1.909, 4.153, 16.233], [3.172, 9.496, 22.162], [7.055, 9.498, 23.633], [5.76, 7.745, 23.263], [0.509, 4.241, 23.264], [4.283, 0.747, 21.878], [1.755, 7.747, 21.676], [0.508, 7.742, 23.263], [2.871, 9.466, 20.055], [0.104, 0.667, 17.865], [0.511, 0.742, 23.265], [8.423, 9.495, 22.162], [0.126, 7.951, 17.957], [8.213, 4.301, 18.029], [9.535, 0.743, 21.877], [4.077, 2.458, 18.278], [7.005, 7.742, 21.676], [2.81, 7.788, 18.096], [1.806, 9.494, 23.635], [5.631, 5.99, 19.676], [7.057, 5.998, 23.636], [2.874, 6.1, 20.033], [5.327, 7.844, 17.904], [6.753, 4.239, 19.522], [8.084, 0.662, 18.058], [5.604, 2.509, 19.78], [1.466, 7.719, 19.59], [1.371, 4.111, 19.6], [3.172, 5.998, 22.162], [5.758, 0.745, 23.264], [4.614, 9.495, 23.689], [7.053, 2.494, 23.634], [4.123, 9.497, 18.451], [9.4, 9.533, 18.445], [9.866, 5.993, 23.687], [1.755, 4.245, 21.679], [5.598, 9.49, 19.842], [8.422, 2.492, 22.163], [8.422, 5.993, 22.162], [4.612, 2.499, 23.69], [8.131, 9.452, 20.028], [2.838, 2.428, 19.978], [8.062, 7.835, 17.931], [9.533, 4.241, 21.878], [8.12, 2.495, 19.908], [3.172, 2.498, 22.162], [7.005, 0.744, 21.678], [0.227, 2.412, 19.814], [5.757, 4.246, 23.265], [9.346, 2.413, 18.142], [7.003, 4.247, 21.679], [8.161, 6.083, 19.937], [1.755, 0.748, 21.677], [9.534, 7.744, 21.875], [6.731, 7.727, 19.547], [0.32, 9.524, 19.903], [0.354, 5.877, 19.45], [6.699, 0.78, 19.547], [3.376, 5.769, 16.338], [4.284, 7.747, 21.875], [9.865, 9.493, 23.689], [1.426, 0.737, 19.59], [10.196, 5.825, 16.311], [4.071, 6.022, 18.262], [5.266, 0.715, 17.984], [8.286, 9.913, 12.777], [6.704, 3.827, 15.999], [0.49, 3.623, 17.673], [9.742, 2.11, 14.441], [2.822, 4.322, 18.272], [7.766, 4.841, 12.955], [9.337, 6.12, 18.086], [6.691, 5.989, 15.427], [4.726, 5.935, 14.387], [6.657, 8.122, 15.952], [1.783, 5.452, 14.456], [3.818, 0.534, 14.532], [1.51, 7.335, 16.123], [1.848, 0.856, 15.998], [5.372, 4.155, 17.895], [8.771, 6.072, 14.474], [0.994, 2.771, 14.983], [8.686, 2.594, 15.997]]}, "structure_after_r2SCAN": {"cell_angstrom": [10.5, 10.5, 29.0], "elements": "Si Si O O O O Si Si O Si Si Si O O Si O O O O O Si Si Si O Si Si O O Si Si O Si O O O O O Si Si O O O O O O O O O O O Si O Si O O O Si O O O Si O O O O O O O O Si Si O O O O O O O O Hf Hf O Hf Hf O O Hf O O Hf Hf O O O Hf O O O O O O O Hf O O Hf Hf Hf Hf O O Hf Hf O O O Hf Hf O O O O O O Hf O O Hf Hf O O O O Hf O O Hf O O O Hf O Hf O O Ca O Sn O O Sn O Ca Ca O O Ca Ca O Ca O O", "tags": "010100010111011111010101011000001110111100011011101101011010000110011010122222112222222112211212121211111112222112212221112122121212211111221111111111111111111111", "positions_angstrom": [[0.085, 1.847, 6.381], [1.011, 8.148, 9.418], [5.733, 1.923, 9.044], [1.57, 2.529, 11.468], [9.48, 2.924, 5.75], [9.494, 8.159, 6.321], [8.336, 3.964, 6.377], [1.42, 8.452, 12.277], [6.788, 7.422, 6.092], [3.104, 3.068, 11.513], [6.855, 2.017, 10.194], [3.39, 9.464, 14.453], [6.843, 3.628, 5.802], [1.868, 6.891, 12.174], [6.652, 10.253, 12.353], [3.001, 4.526, 12.311], [6.581, 0.733, 11.102], [-0.009, 8.539, 13.082], [8.656, 5.58, 6.273], [4.568, 8.391, 14.587], [0.212, 9.227, 6.672], [0.113, 3.257, 11.509], [4.4, 2.756, 8.649], [9.53, 2.386, 12.349], [8.275, 7.118, 6.753], [8.637, 6.981, 9.841], [1.342, 8.997, 10.758], [4.267, 8.167, 5.31], [3.259, 9.254, 6.06], [3.869, 7.798, 8.428], [1.657, 8.867, 5.949], [5.261, 3.991, 6.064], [5.147, 2.976, 14.505], [8.276, 5.522, 10.41], [8.601, 8.489, 14.892], [4.216, 2.88, 5.438], [2.551, 9.266, 13.056], [4.738, 1.651, 13.759], [6.032, 7.711, 10.919], [3.644, 3.276, 9.99], [1.594, 2.156, 5.832], [10.28, 0.24, 6.185], [2.362, 7.375, 8.856], [4.91, 7.892, 9.726], [2.365, 9.33, 15.7], [8.092, 7.309, 8.374], [8.318, 1.7, 9.566], [4.05, 2.036, 12.304], [6.711, 3.487, 10.897], [3.715, 9.208, 7.631], [7.192, 4.939, 11.506], [7.635, 7.986, 10.646], [5.203, 6.975, 5.989], [5.981, 6.153, 11.503], [8.313, 3.641, 7.958], [5.795, 8.888, 12.035], [9.301, 9.447, 13.818], [0.012, 2.103, 7.983], [10.255, 7.18, 9.838], [4.516, 6.73, 7.429], [3.172, 1.799, 6.109], [5.078, 5.465, 5.364], [3.427, 1.845, 7.72], [0.326, 4.726, 12.185], [10.093, 3.53, 10.018], [3.462, 0.288, 5.553], [4.916, 3.97, 7.676], [10.023, 0.265, 14.475], [6.01, 0.603, 13.57], [9.313, 2.744, 8.851], [1.671, 5.396, 12.77], [0.502, 9.185, 8.291], [2.494, 0.69, 17.957], [3.926, 4.282, 21.722], [1.449, 2.526, 23.48], [4.258, 6.032, 23.534], [9.508, 2.524, 23.535], [1.449, 6.029, 23.481], [2.93, 2.745, 16.276], [1.654, 4.222, 16.099], [2.815, 9.528, 22.007], [6.698, 9.53, 23.479], [5.403, 7.778, 23.109], [0.152, 4.274, 23.11], [3.926, 0.78, 21.723], [1.398, 7.779, 21.521], [0.151, 7.775, 23.108], [2.537, 9.504, 19.88], [-0.182, 0.694, 17.712], [0.154, 0.775, 23.11], [8.066, 9.527, 22.007], [-0.168, 7.989, 17.817], [7.956, 4.338, 17.877], [9.178, 0.776, 21.722], [3.792, 2.501, 18.12], [6.648, 7.775, 21.522], [2.509, 7.794, 17.969], [1.449, 9.527, 23.48], [5.319, 6.024, 19.548], [6.7, 6.03, 23.481], [2.542, 6.123, 19.894], [5.038, 7.88, 17.75], [6.456, 4.272, 19.363], [7.788, 0.693, 17.913], [5.28, 2.546, 19.627], [1.156, 7.757, 19.446], [1.077, 4.133, 19.442], [2.815, 6.031, 22.007], [5.401, 0.778, 23.109], [4.257, 9.528, 23.534], [6.696, 2.527, 23.479], [3.794, 9.537, 18.264], [9.102, 9.574, 18.31], [9.509, 6.025, 23.532], [1.398, 4.278, 21.524], [5.252, 9.529, 19.673], [8.065, 2.525, 22.008], [8.066, 6.026, 22.007], [4.255, 2.531, 23.535], [7.789, 9.488, 19.869], [2.514, 2.475, 19.824], [7.774, 7.865, 17.801], [9.176, 4.274, 21.723], [7.789, 2.533, 19.747], [2.815, 2.53, 22.007], [6.648, 0.777, 21.523], [-0.098, 2.446, 19.674], [5.4, 4.279, 23.11], [9.064, 2.434, 17.996], [6.646, 4.279, 21.524], [7.838, 6.111, 19.78], [1.398, 0.78, 21.522], [9.176, 7.777, 21.72], [6.406, 7.772, 19.397], [-0.011, 9.567, 19.766], [0.046, 5.902, 19.297], [6.375, 0.81, 19.382], [3.149, 5.828, 16.209], [3.927, 7.78, 21.72], [9.508, 9.525, 23.534], [1.116, 0.778, 19.435], [9.972, 5.857, 16.201], [3.783, 6.063, 18.143], [4.975, 0.748, 17.813], [8.199, 9.948, 12.737], [6.558, 3.944, 15.857], [0.237, 3.622, 17.529], [9.519, 2.202, 14.289], [2.553, 4.366, 18.128], [7.78, 4.771, 12.963], [9.046, 6.165, 17.944], [6.521, 6.117, 15.271], [4.517, 6.051, 14.304], [6.451, 8.227, 15.855], [1.571, 5.538, 14.357], [3.691, 0.596, 14.494], [1.263, 7.422, 15.996], [1.584, 0.936, 15.861], [5.122, 4.199, 17.734], [8.623, 6.221, 14.379], [0.756, 2.884, 14.815], [8.456, 2.58, 15.857]]}, "run_times": ["melt and quench of 2 cells with the learned potential PET-MAD, 64 runs (162 atoms): 1,901 to 6,134 s each on 4 vCPUs (AMD EPYC, Intel Xeon).", "r²SCAN relaxation, 128 runs (162 atoms): 123 to 1,045 s each on 16 vCPUs (AMD EPYC, Intel Xeon).", "HSE06 single point, 4 runs (162 atoms): 644 to 1,051 s each on 16 vCPUs (Intel Xeon)."]}